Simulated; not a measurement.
{"molecule": "Al(MeCp)", "what": "The cross section and rate for the ionisation of (methylcyclopentadienyl)aluminium by electrons, with its polarisability, in the gas", "formula": "C6H7Al", "ligands": {"MeCp": "methylcyclopentadienyl"}, "about": "Each species is calculated as one molecule in vacuum, in its lowest form found. Molecules are chosen to fill series, and some have never been made.", "series": ["The ions of M(MeCp), in the gas", "The ions of AlX, in the gas", "The ions of Al(MeCp)Meₙ, in the gas"], "method": {"structure": "The lowest form found of the neutral, a singlet, from starts that the learned potential OrbMol-v2 proposed. It was relaxed in ωB97X-D3(BJ), in PySCF.", "cross_section": "The binary-encounter-Bethe (BEB) model of Kim and Rudd (Phys. Rev. A 50, 3954), a formula with no fitted constant, on the binding and kinetic energies of Hartree–Fock orbitals from PySCF 2.15.1. Those are in def2-TZVP. The level with the largest share (96%) of the orbital that ωB97X-D3(BJ)'s ion lacks is moved to ωB97M-V's vertical ionisation energy, as is any that lies above that, and the others keep Hartree–Fock's energies, which are often too deep. The rates depend strongly on those levels, so they're rougher than the peak. It's the total over all the ions that a collision gives, but leaves out excitation followed by autoionisation. Orbitals of like energies are listed together. Atoms beyond Ne have that basis uncontracted, and SBKJC core potentials, after Huo and Kim (Chem. Phys. Lett. 319, 576). Ionisation from those cores is left out.", "on_G₀W₀'s_levels": "The same sum, on ωB97X-D3(BJ)'s orbitals in that basis, with their binding energies from PySCF's G₀W₀ (density-fitted, by analytic continuation), and with no level moved. Each estimates a band of the photoelectron spectrum, without spin–orbit coupling, though beyond about 20 eV a real band often breaks up into satellites. Levels that DFT puts deeper than 40 eV only keep DFT's energies, and are marked so. A level's make-up is Löwdin's, in the free atoms' orbitals.", "dipole_and_polarisability": "ωB97M-V without its VV10 term, in PySCF, with all electrons in x2c-TZVPPall and diffuse functions. The polarisability is the electronic part alone, from the dipole in small static fields."}, "checks_against_measurements": ["On 13 measured peak cross sections of main-group molecules (etchants, CO2 and halides of Si, Ga, Ge and Sn), BEB on Hartree–Fock's levels is off by a mean of 1.54 Å² (20.6%), and it misses the limits that were set beforehand (20% in values, 50% in their differences, and 85% of those with the right sign). Its mean signed error is -9.8%, and its largest is 3.71 Å². Its differences between related molecules are 38% off, and 10 of the 11 that are clearly not zero have the right sign. On those 13, BEB on G₀W₀'s levels is off by 22.7%, and misses the limits too. On 7 more (alcohols, oxides of nitrogen and C2H2), which are too few to judge, the two are off by 12.5% and 20.6%, or 16.1% and 19.5% with a rough value for SiMe4.", "The rates, and the cross sections away from the peak, aren't checked.", "On 240 measured photoelectron bands up to 20 eV, of 50 small closed-shell molecules with no metal (matched in order), G₀W₀ is off by a mean of 0.24 eV (1.6%) and at most 1.0 eV, which passes the limit of 3% that was set beforehand. On 58 measured first bands of closed shells, many with heavy atoms, G₀W₀ is off by a mean of 0.15 eV (1.3%) and at most 0.5 eV, which passes the limit of 3% that was set beforehand. Radicals' aren't checked.", "On 16 measured polarisabilities (of hydrides, halides, three metallocenes and OsO4), ωB97M-V is off by a mean of 0.31 Å³ (3.6%), which passes the limit of 6% that was set beforehand, as do its trends. It had no case like this one, so this counts as unchecked."], "vertical_ionisation_energy_eV": {"ωB97M-V": 7.89, "PBE0-D3(BJ)": 7.7, "r²SCAN-D4": 7.56, "B2GP-PLYP-D3(BJ)": 7.75, "CCSD(T)": 7.84}, "Hartree–Fock_orbitals_[binding_eV,kinetic_eV,electrons]": [[7.5, 10.0, 2, "moved to the ionisation energy"], [9.1, 27.7, 2], [9.4, 26.5, 2], [13.8, 35.3, 2], [14.4, 38.8, 2], [15.0, 26.1, 2], [15.1, 34.1, 4], [15.9, 28.8, 2], [16.6, 21.6, 2], [18.8, 30.9, 2], [20.0, 33.1, 2], [20.5, 35.2, 2], [24.8, 39.0, 2], [26.5, 40.9, 2], [27.9, 38.1, 2], [32.5, 37.0, 2], [306.0, 435.9, 12]], "BEB_cross_section_Å²": {"8 eV": 0.0458, "10 eV": 1.17, "12 eV": 2.63, "15 eV": 4.46, "20 eV": 7.93, "30 eV": 12.7, "50 eV": 16.3, "70 eV": 16.7, "100 eV": 15.9, "200 eV": 12.2, "500 eV": 7.01, "1000 eV": 4.21}, "its_peak": {"eV": 66, "Å²": 16.8}, "BEB_rate_coefficient_for_Maxwellian_electrons_m³_per_s": {"kT = 2 eV": {"value": 1.3e-15, "with_the_methods'_highest_and_lowest_ionisation_energies": [1.3e-15, 1.5e-15]}, "kT = 3 eV": {"value": 7.1e-15, "with_the_methods'_highest_and_lowest_ionisation_energies": [7.1e-15, 8e-15]}, "kT = 5 eV": {"value": 3.4e-14, "with_the_methods'_highest_and_lowest_ionisation_energies": [3.4e-14, 3.6e-14]}, "kT = 10 eV": {"value": 1.4e-13, "with_the_methods'_highest_and_lowest_ionisation_energies": [1.4e-13, 1.5e-13]}}, "on_G₀W₀'s_levels": {"G₀W₀_levels_[binding_eV,kinetic_eV,electrons,make-up]": [[7.9, 11.1, 2, "73% Al 3s"], [9.0, 29.5, 2, "86% C 2p"], [9.2, 28.1, 2, "90% C 2p"], [12.7, 36.1, 2, "72% C 2p, 26% H 1s"], [13.1, 39.4, 2, "87% C 2p"], [13.8, 35.8, 4, "72% C 2p, 24% H 1s"], [14.0, 25.5, 2, "66% C 2p, 26% H 1s"], [14.8, 29.2, 2, "62% C 2p, 32% H 1s"], [15.0, 21.7, 2, "80% C 2p"], [17.0, 32.8, 2, "62% C 2p, 21% H 1s"], [17.9, 32.5, 2, "53% C 2p, 25% H 1s"], [18.3, 35.8, 2, "52% C 2p, 23% C 2s"], [21.6, 40.0, 2, "46% C 2s, 30% C 2p"], [22.6, 41.6, 2, "54% C 2s, 30% C 2p"], [24.1, 38.7, 2, "57% C 2s, 24% C 2p"], [27.3, 37.5, 2, "62% C 2s, 25% C 2p"], [279.9, 435.4, 12, "99% C 1s", "DFT's"]], "BEB_cross_section_Å²": {"8 eV": 0.0412, "10 eV": 1.16, "12 eV": 2.59, "15 eV": 4.79, "20 eV": 8.89, "30 eV": 14.3, "50 eV": 18.1, "70 eV": 18.5, "100 eV": 17.5, "200 eV": 13.4, "500 eV": 7.66, "1000 eV": 4.59}, "its_peak": {"eV": 64, "Å²": 18.6}, "BEB_rate_coefficient_for_Maxwellian_electrons_m³_per_s": {"kT = 2 eV": 1.3e-15, "kT = 3 eV": 7.5e-15, "kT = 5 eV": 3.7e-14, "kT = 10 eV": 1.5e-13}, "agreement": "Its first level, at 7.89 eV, is within 1% of ωB97M-V's vertical ionisation energy. Its peak is 11% above that on Hartree–Fock's levels, and its rate at kT = 3 eV is 5% above theirs."}, "in_ωB97M-V": {"dipole_moment_D": 1.18, "mean_polarisability_Å³": 15.5}, "atoms_in_ωB97X-D3(BJ)_Å": "Al 0.000 0.000 0.000; C -1.084 0.527 1.979; C -1.826 -0.514 1.358; C -2.073 -1.889 1.915; C -2.314 -0.002 0.125; C -1.887 1.348 -0.006; C -1.126 1.675 1.142; H -0.565 0.450 2.935; H -2.200 -2.629 1.110; H -1.240 -2.217 2.554; H -2.990 -1.899 2.527; H -2.910 -0.559 -0.599; H -2.088 2.004 -0.853; H -0.636 2.629 1.338", "run_times": ["ωB97X-D3(BJ) relaxations of a neutral species, with its vibrations, and its single points in four functionals and with spin–orbit coupling, and its ions at that structure, its Hartree–Fock orbitals and its dipole in small fields, in PySCF (14 atoms): 449 s on 8 vCPUs (AMD EPYC).", "ωB97X-D3(BJ) single points of a neutral and its cation, with the neutral's Hartree–Fock orbitals and G0W0 levels, in PySCF (14 atoms): 112 s on 4 vCPUs (Intel Xeon)."]}